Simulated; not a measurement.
{"formula": "Ba2MgZrSe5", "space_group": "Cmc2_1", "property": "band gap", "method": {"name": "HSE06, without phonons or spin–orbit coupling, but for the values that name the coupling", "program": "dft", "known_error": "In our tests on 150 semiconductors to which it gave 1 to 4 eV, HSE06 missed the measured gap by 0.3 eV on average, and was up to about 1 eV too narrow in ionic ones."}, "notes": ["The change that spin–orbit coupling makes to the gap is from HSE06 made self-consistent with it.", "In our tests on 16 gaps under 4 eV, HSE06 with the coupling was 0.2 eV narrower than measured on average, and it can be 1 eV narrower in an ionic crystal.", "Coordinates of k are in the reciprocal axes of the conventional cell."], "structure": {"cell": {"a": 4.189, "b": 18.417, "c": 13.256}, "sites": [["Ba", "4a", 0, 0.1082, 0], ["Ba", "4a", 0, 0.1295, 0.3767], ["Mg", "4a", 0, 0.4437, 0.2363], ["Zr", "4a", 0, 0.2114, 0.6672], ["Se", "4a", 0, 0.0637, 0.6296], ["Se", "4a", 0, 0.2833, 0.0335], ["Se", "4a", 0, 0.3057, 0.3058], ["Se", "4a", 0, 0.3524, 0.6836], ["Se", "4a", 0, 0.4978, 0.9049]], "relaxed_in": "r²SCAN+rVV10", "starting_structure": "a calculated one from the Alexandria database"}, "values": {"band_gap_eV": 1.48, "gap_type": "indirect", "valence_top_at": "Γ", "conduction_bottom_at": "zone-boundary point k = (0, 1, 0)", "least_direct_gap_eV": 1.54, "least_direct_gap_at": "Γ", "band_gap_with_spin_orbit_eV": 1.36, "least_direct_gap_with_spin_orbit_eV": 1.42}, "ground_state": {"method": "r²SCAN+rVV10", "program": "dft", "energy_above_hull_meV_per_atom": 38, "band_gap_eV": 1.03, "magnetic_order": "none"}, "run_times": {"this_property": ["HSE06 single point with band energies (18 atoms, 40 k-points, bands at 2 k-points): 44 s on 32 vCPUs (AMD EPYC).", "HSE06 single point with band energies (18 atoms, 10 k-points, bands at 2 k-points): 41 s on 16 vCPUs (AMD EPYC).", "r²SCAN+SOC single point with band energies (18 atoms, 20 k-points, with a search for the band edges over many further k-points): 64 s on 16 vCPUs (AMD EPYC).", "HSE06+SOC single point with band energies (18 atoms, 10 k-points, bands at 2 k-points): 2.4 min on 32 vCPUs (AMD EPYC).", "r²SCAN single point, 2 runs (18 atoms): 20 s (20 k-points) and 54 s (80 k-points) on 4 vCPUs (AMD EPYC).", "r²SCAN single point with band energies (18 atoms, 20 k-points, bands at 48 k-points): 22 s on 16 vCPUs (AMD EPYC).", "r²SCAN single point with band energies (18 atoms, 20 k-points, bands at 8 k-points): 25 s on 4 vCPUs (AMD EPYC).", "Together these used 2.4 vCPU-hours."]}}